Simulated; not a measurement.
{"formula": "C9H8N2S", "space_group": "P4_3", "property": "relaxed structure and formation energy", "method": {"name": "r²SCAN+rVV10", "program": "dft", "known_error": "On molecular and organic crystals with hydrogen in our tests, none with a Hubbard U, it put 14 formation energies 0.1 eV per atom below their measured enthalpies, and made volumes 5% too small, on average. Its competing phases and elements may have used any of our builds. Put on one zero, their energies agreed within 0.13 meV per atom in nine of ten, but about one magnetic run in fifty ended in another state."}, "notes": ["The hull is built from a list of measured and predicted phases of these elements, in the same method. Most of those were relaxed by a learned potential and then loosely by DFT, which in a few left the potential's cell as it was.", "The formation energy leaves out zero-point energy, which matters with so much hydrogen, and in our tests those of compounds rich in N–H bonds lay 0.06 to 0.19 eV per atom below their measured enthalpies.", "The cohesive energy is relative to free atoms, and not to free molecules.", "An organic compound can lie far above the hull and still keep, since its bonds change only over high barriers.", "The groups are judged by their atoms' distances, and leave out bonds to metals.", "A label such as C1 counts that element's sites, in the structure's order.", "The formation energy is relative to graphite, H₂ molecules, N₂ molecules and orthorhombic S₈.", "Our list of phases has no other structure of this formula, so none was compared.", "In a crystal of molecules, the gap in r²SCAN+rVV10 was typically 35 to 45% narrower than by G₀W₀ in our tests."], "structure": {"cell": {"a": 11.83, "c": 5.66}, "sites": [["C", "4a", -0.0031, 0.3384, 0.0079], ["C", "4a", 0.0026, 0.2108, 0.5964], ["C", "4a", 0.0764, 0.8143, 0.2707], ["C", "4a", 0.079, 0.7496, 0.4764], ["C", "4a", 0.077, 0.3645, 0.8336], ["C", "4a", 0.0782, 0.2995, 0.6266], ["C", "4a", 0.1566, 0.4578, 0.8677], ["C", "4a", 0.1682, 0.5182, 0.0718], ["C", "4a", 0.2927, 0.5751, 0.75], ["H", "4a", 0.0074, 0.612, 0.6687], ["H", "4a", 0.0048, 0.1612, 0.4352], ["H", "4a", 0.1357, 0.8829, 0.2459], ["H", "4a", 0.1404, 0.7678, 0.6136], ["H", "4a", 0.1246, 0.5095, 0.2381], ["H", "4a", 0.139, 0.3191, 0.4892], ["H", "4a", 0.307, 0.414, 0.4332], ["H", "4a", 0.3746, 0.6082, 0.4405], ["N", "4a", 0.2276, 0.4907, 0.6853], ["N", "4a", 0.3697, 0.6267, 0.614], ["S", "4a", 0.2696, 0.6214, 0.0402]], "relaxed_in": "r²SCAN+rVV10", "before_relaxation": {"source": "a measured one from the Crystallography Open Database", "space_group": "P4_3", "cell": {"a": 12.105, "c": 5.776}, "sites": [["C", "4a", 0.0012, 0.3398, 0], ["C", "4a", 0.0073, 0.2164, 0.6024], ["C", "4a", 0.0691, 0.8086, 0.27], ["C", "4a", 0.072, 0.7448, 0.4688], ["C", "4a", 0.0797, 0.365, 0.8326], ["C", "4a", 0.0808, 0.3015, 0.6316], ["C", "4a", 0.1584, 0.4562, 0.8664], ["C", "4a", 0.1692, 0.5169, 0.0621], ["C", "4a", 0.2902, 0.5702, 0.7489], ["H", "4a", 0.0015, 0.6187, 0.6355], ["H", "4a", 0.0093, 0.1749, 0.4669], ["H", "4a", 0.1179, 0.8671, 0.2503], ["H", "4a", 0.1244, 0.7598, 0.5824], ["H", "4a", 0.1283, 0.5055, 0.1963], ["H", "4a", 0.1319, 0.3171, 0.5158], ["H", "4a", 0.3244, 0.4032, 0.4189], ["H", "4a", 0.3755, 0.5999, 0.4742], ["N", "4a", 0.2285, 0.4878, 0.6858], ["N", "4a", 0.3654, 0.6214, 0.6145], ["S", "4a", 0.2676, 0.617, 0.0315]]}}, "values": {"formation_energy_eV_per_atom": -0.011, "energy_above_hull_meV_per_atom": 196, "cohesive_energy_eV_per_atom": 5.05, "band_gap_eV": 2.84, "gap_is_direct": false, "least_direct_gap_eV": 2.85, "density_g_per_cm3": 1.48, "volume_Å3_per_atom": 9.9, "magnetic_order": "none", "covalent_groups_of_non_metals_per_formula_unit": {"C9H8N2S": 1}, "dimensions_of_bonding": 0, "is_polar": true, "nearest_neighbours_Å": {"H–N": 1.01, "C–H": 1.08, "C–N": 1.31, "C–C": 1.37, "C–S": 1.72}, "neighbours": {"C1, C2, C3, C4 and C6": "1 H at 1.08 to 1.09 Å and 2 C at 1.39 to 1.40 Å (C–C–C 119 to 121°)", "C5": "3 C (2 at 1.40 and 1 at 1.46 Å)", "C7": "2 C at 1.37 and 1.46 Å and 1 N at 1.39 Å", "C8": "1 H at 1.08 Å, 1 C at 1.37 Å and 1 S at 1.72 Å (C–C–S 111°)", "C9": "2 N at 1.31 and 1.34 Å (126° apart) and 1 S at 1.75 Å", "H1, H2, H3, H4, H5 and H6": "1 C at 1.08 to 1.09 Å", "H7": "1 N at 1.02 Å, facing 1 N at 1.93 Å (N–H···N 154°)", "H8": "1 N at 1.01 Å, facing 1 S at 2.59 Å (N–H···S 144°)", "N1": "2 C at 1.31 and 1.39 Å (111° apart)", "N2": "2 H at 1.01 and 1.02 Å (121° apart) and 1 C at 1.34 Å", "S": "2 C at 1.72 and 1.75 Å (89° apart)"}, "lowest_mixture_of_other_formulas": [{"formula": "(NH4)2S", "space_group": "Fm-3m", "share_of_atoms": 0.55, "formation_energy_eV_per_atom": -0.377, "structure_is_from": "OQMD"}, {"formula": "C", "share_of_atoms": 0.45}], "energy_above_that_mixture_meV_per_atom": 196}, "measured": ["Measured at an unlisted temperature: a = 12.105 Å and c = 5.776 Å (Au-Alvarez et al., Acta Crystallographica C, 1999; COD 2008451). The relaxed volume is 6.4% smaller. In the measured cell, the relaxed fractional coordinates put every atom but H within 0.12 Å of its measured place, and every H within 0.30 Å. A measured place of H is often rough, above all where it was found with X-rays, which hardly see H and put it too near the atom that it is bonded to."], "notes_on_the_results": {"notes": ["DFT reaches this structure both by itself and after a learned potential has taken the relaxation's first steps. No distortion of lower symmetry was looked for, except any that an order of spins or orbitals brings, so the crystal may be unstable against one.", "Its volume ends 6% smaller than in the measured structure from which it began. The calculation leaves out thermal and zero-point expansion.", "The strongest bonds, judged by their lengths, form separate C₉H₈N₂S groups, and the shortest contact between those is H–N at 1.93 Å. Between atoms other than H it is N–N at 2.89 Å.", "No moments survive from a start with parallel spins.", "The band gap is indirect, from a point near k = (0.5, 0.5, 0.33) to a point near k = (0.45, 0.01, 0.46). At their nearest, the two edges' k-points lie 0.30 Å⁻¹ apart. The least direct gap lies at a point near k = (0.5, 0, 0.42). Here k is in the reciprocal axes of the conventional cell."]}, "run_times": {"relaxation_and_ground_state": ["The learned potential PET-MAD, first guess at the structure, which DFT may not use (80 atoms): 64 s on 4 vCPUs (AMD EPYC).", "r²SCAN+rVV10 single point, 2 runs (80 atoms, 12 k-points, spin-polarised): 30 to 34 s each on 16 vCPUs (Intel Xeon).", "r²SCAN+rVV10 relaxation, 4 runs (80 atoms): from 9 s (8 k-points, 3 steps) to 47 s (12 k-points, 11 steps) on 16 vCPUs, summing to 95 s.", "r²SCAN+rVV10 single point with band energies, 3 runs (80 atoms, 12 k-points): from 15 s (bands at 26 k-points) to 39 s (bands at 41 k-points) on 16 vCPUs, summing to 83 s.", "Together these used 69 vCPU-minutes."]}}